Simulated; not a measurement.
{"formula": "Rh5Ir4Cu", "space_group": "P4/mmm", "property": "orbital make-up of the electronic states", "method": {"name": "r²SCAN, with Löwdin's projections of the states", "program": "our DFT code", "known_error": "In our tests on 61 crystals, our DFT code and VASP agreed within 0.05 eV on a centre and 1 point on a share nine times in ten, but another choice of orbitals often changes a share by 10 to 60% of itself, and typically moves a centre by 0.1 eV, or by 0.3 for an early metal's d and 0.7 for a metal's p."}, "notes": ["Our DFT code projects the states on free atoms' orbitals, made orthogonal by Löwdin's method, and our own script averages over energy, so counts and shares are approximate.", "A shell's centre is the mean energy of the middle 80% of its filled states, over all its element's atoms, and its marks are the means around their 10% and 90% points. Its count includes its share of the bonds, so a formally empty shell has one too.", "Energies are from the Fermi level, and states are counted down to −12 eV. A shell may have gaps between its marks, so its centre is a mean and needn't be a level. Weight in a distant band can pull a mark far out, and the centre too.", "Densities of states are of both spins, and are converged to about 5%, except beside narrow peaks and in dips. Those at the Fermi level are averaged over about 0.1 eV, so beside a steep edge they take in its tail.", "The rest of the states lies in shells that aren't named, such as most elements' outer s, or in no orbital, as between the atoms. Most metals' empty p shells aren't projected on, so their neighbours' counts and shares take in part of that weight.", "These states are calculated without spin–orbit coupling, which would split Ir 5d."], "structure": {"cell": {"a": 2.7, "c": 18.821}, "sites": [["Rh", "1a", 0, 0, 0], ["Rh", "2g", 0, 0, 0.2037], ["Rh", "2g", 0, 0, 0.4042], ["Ir", "2h", 0.5, 0.5, 0.1014], ["Ir", "2h", 0.5, 0.5, 0.3059], ["Cu", "1d", 0.5, 0.5, 0.5]], "relaxed_in": "r²SCAN", "starting_structure": "a calculated one from the Alexandria database"}, "values": {"filled_shells": {"Rh 4d": {"electrons_per_atom": 8.2, "centre_eV": -3.25, "lower_mark_eV": -6.0, "upper_mark_eV": -0.8}, "Ir 5d": {"electrons_per_atom": 7.8, "centre_eV": -3.77, "lower_mark_eV": -6.4, "upper_mark_eV": -0.8}, "Cu 3d": {"electrons_per_atom": 9.7, "centre_eV": -2.7, "lower_mark_eV": -4.2, "upper_mark_eV": -1.2}}, "states_at_the_fermi_level_per_eV_per_atom": 1.05, "mean_states_per_eV_per_atom_in_ranges_from_the_fermi_level": {"−1.5 to 0 eV": 1.11, "−0.3 to 0 eV": 0.96, "0 to 0.3 eV": 1.16, "0 to 1.5 eV": 0.97}, "shares_at_the_fermi_level_percent": {"Rh 4d": 51, "Ir 5d": 40, "Cu 3d": 3, "the rest": 5}, "states_at_the_fermi_level_per_eV_per_atom_of_its_element": {"Rh 4d": 1.07, "Ir 5d": 1.06, "Cu 3d": 0.32}}, "ground_state": {"method": "r²SCAN", "program": "our DFT code", "energy_above_hull_meV_per_atom": 23, "magnetic_order": "none"}, "notes_on_the_results": {"notes": ["Within 1.5 eV of the Fermi level the density of states, per eV and atom and averaged over about 0.1 eV, is highest (1.40) at the lower end of that range. Within 1.5 eV of the Fermi level it is lowest (0.31) at the upper end of that range."]}, "run_times": {"this_property": ["Our DFT code, r²SCAN single point with density of states (10 atoms, 507 k-points, 2,304-point k-mesh for the density of states): 25 s on 16 vCPUs (Intel Xeon)."]}}